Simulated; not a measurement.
{"formula": "RaMoN3", "space_group": "C2/m", "property": "refractive index and optical absorption", "method": {"name": "r²SCAN by independent particles, moved to HSE06's gap, without excitons, local fields, phonons or spin–orbit coupling", "program": "dft", "known_error": "In our tests on 54 crystals with direct gaps over 1.2 eV, it missed the refractive index measured below the gap by 3% on average, while Abbe numbers were about a quarter too high, and absorption near the edge was often only half the measured."}, "notes": ["The onsets share the error of HSE06's gap. In our tests on 150 semiconductors to which it gave 1 to 4 eV, HSE06 missed the measured gap by 0.3 eV on average, and was up to about 1 eV too narrow in ionic ones.", "Coordinates of k are in the reciprocal axes of the conventional cell.", "The remaining notes are on the crystal's structure and ground state.", "Nearly all the compounds of Ra from which the hull is built are copies of like elements' compounds, so a missing competing phase is likelier than usual."], "structure": {"cell": {"a": 13.611, "b": 3.954, "c": 6.719, "beta": 105.02}, "sites": [["Ra", "4i", 0.1036, 0, 0.3184], ["Mo", "4i", 0.3376, 0, 0.1164], ["N", "4i", 0.1883, 0, 0.9814], ["N", "4i", 0.3525, 0, 0.3856], ["N", "4i", 0.4698, 0, 0.0621]], "relaxed_in": "r²SCAN", "starting_structure": "a guess, made by putting other elements into another crystal's structure, with its cell estimated from like compounds, by learned potentials and a fit to DFT's volumes"}, "values": {"refractive_index_at_long_wavelengths": 3.01, "electronic_permittivity": 9.29, "refractive_index_at_589_nm": 3.24, "refractive_index_at_589_nm_by_polarisation": {"along b": 2.51, "at 50° from c": 3.05, "at 35° from a": 3.99}, "birefringence_at_long_wavelengths": 1.021, "birefringence_at_589_nm": 1.477, "abbe_number": null, "onset_of_direct_absorption_at_1_per_μm_eV": 1.36, "onset_above_band_gap_eV": 0.12, "onset_of_direct_absorption_at_10_per_μm_eV": 1.84, "direct_absorption_at_589_nm_per_μm": 22, "efficiency_of_an_ideal_solar_cell_0.5_μm_thick_by_direct_absorption_percent": 29.7}, "ground_state": {"method": "r²SCAN", "program": "dft", "energy_above_hull_meV_per_atom": 37, "magnetic_order": "none"}, "notes_on_the_results": {"notes": ["Every transition is moved up by 0.58 eV, which makes the least direct gap 1.36 eV, as in HSE06. The band gap in HSE06 is 1.24 eV, and without phonons nothing is absorbed between the two.", "The transition across r²SCAN's least direct gap, at a point near k = (0.33, 0, −0.05), is weak: its Kane energy 2|p|²/m is 0.17 eV, as a mean over polarisations. The first transition at that point whose mean Kane energy is 1 eV or more lies 1.68 eV higher.", "Some polarisation reaches 1 per μm at 1.36 eV, and at 1.90 eV all of them do, a spread of 0.55 eV. The first polarisation lies along b and the last perpendicular to the ab plane, 90° apart.", "Up to 8 eV, the mean ε₂, smoothed by 0.1 eV, has peaks of 11 at 2.3 eV and 7.2 at 3.2 eV.", "Light of 589 nm lies above the direct gap, so the index there is the real part of a complex one, which we haven't tested and which can change fast with the wavelength. The mean index doesn't rise from 656 nm to 486, where it is 4.01 and 2.25, so it has no Abbe number.", "The mean indices, the absorption, its onsets and the efficiency are from n and k averaged over the three principal polarisations, whose permittivities are the eigenvalues of the complex tensor. The electronic permittivity is the mean of those eigenvalues in the static limit, and so needn't be the mean index squared. At 589 nm the three polarisations have indices of 2.51, 2.95 and 4.26, and coefficients 4πk/λ of 2.8, 2.5 and 61 per μm. The principal polarisations aren't all linear here, so their indices differ from those of linear ones, which give the birefringence. The onsets that are given for single polarisations are for linear ones, which needn't be these. Where the polarisations differ much, a real film or powder can be far from their mean, depending on its grains' size and orientation.", "Sunlight (AM1.5G) offers 38.0 mA/cm² above the band gap of 1.24 eV, of which a film 500 nm thick on a mirror, with no reflection at its front, absorbs 34.2 by direct transitions. With only the radiative loss of a perfect absorber with that gap, a film's efficiency would be 29.7%.", "The remaining notes are on the crystal's structure and ground state.", "At its size, the gap in r²SCAN is typically 20 to 40% too narrow, by our tests, and can be under half the real one."]}, "run_times": {"this_property": ["HSE06 single point with band energies (10 atoms, 96 k-points, bands at 6 k-points): 40 s on 16 vCPUs (Intel Xeon).", "HSE06 single point (10 atoms, 96 k-points): 26 s on 16 vCPUs (Intel Xeon).", "r²SCAN single point with independent-particle optics, 2 runs (10 atoms, 225 k-points): 36 s (1 k-point for the optics, 35 empty bands) and 7.5 min (56 empty bands, k·p interpolation between the k-points) on 4 vCPUs (Intel Xeon).", "Together these used 50 vCPU-minutes."]}}